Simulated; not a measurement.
{"formula": "Sr2Ag2SeSF2", "space_group": "P4mm", "property": "second-order optical susceptibility", "method": {"name": "r²SCAN perturbation theory to third order, for the electrons at low frequency with the ions held", "program": "The DFT code, with our own scripts for the figures over directions", "known_error": "In our tests on 17 crystals with gaps over 1.5 eV in r²SCAN, a main entry was typically 15% from the one measured with infrared light and at worst 3 times it, in NaNO₂, and small entries were far rougher."}, "notes": ["The response has local fields but no excitons, and keeps r²SCAN's own gap, which is about 1.6 eV on its k-mesh, though a mesh can miss the band edges.", "d is half of χ⁽²⁾, in Voigt's notation with x, y and z along a, b and c. Symmetry, and Kleinman's at low frequency, gives the entries that aren't listed, and all change sign in the inverted crystal.", "A powder's d is Kurtz and Perry's root mean square over orientations, which ignores phase matching. The largest d is a size, without its sign.", "Miller's ratio is the powder's d over the cube of the mean linear susceptibility.", "The remaining notes are on the crystal's structure and ground state.", "r²SCAN puts Cu's and Ag's filled d levels too high, so such a compound's gap is typically 0.6 to 1.1 eV too narrow, and can close."], "values": {"powder_d_pm_per_V": 1.4, "largest_d_with_pump_and_harmonic_polarised_alike_pm_per_V": 1.67, "light_polarised_for_that_d": "at θ = 52° from z, at any φ", "d_pm_per_V": {"d31": 1.32, "d33": 0.65}, "refractive_indices_for_light_polarised": {"across c": 2.291, "along c": 2.043}, "miller_ratio_pm_per_V": 0.024}, "structure": {"cell": {"a": 4.113, "c": 9.226}, "sites": [["Ag", "2c", 0.5, 0, 0], ["Sr", "1a", 0, 0, 0.3355], ["Sr", "1b", 0.5, 0.5, 0.6381], ["Se", "1a", 0, 0, 0.7975], ["S", "1b", 0.5, 0.5, 0.1881], ["F", "2c", 0.5, 0, 0.4876]], "relaxed_in": "r²SCAN", "starting_structure": "a calculated one from the Open Quantum Materials Database"}, "ground_state": {"method": "r²SCAN", "program": "dft", "energy_above_hull_meV_per_atom": 1, "magnetic_order": "none"}, "run_times": {"this_property": ["r²SCAN DFPT Raman tensors and χ⁽²⁾ with their ground state (8 atoms, 108 k-points, 500-point k-mesh for the density and further k-points of its own for the field's response): 5.8 min on 16 vCPUs (Intel Xeon)."]}}